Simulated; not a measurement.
{"formula": "BaPb4S5", "space_group": "Immm", "property": "refractive index and optical absorption", "method": {"name": "r²SCAN with spin–orbit coupling, by independent particles, with the shift that would give HSE06's gap without the coupling, and without excitons, local fields or phonons", "program": "dft", "known_error": "In our tests it missed 15 measured gaps of compounds of Tl, Pb or Bi by 0.4 eV on average, mostly too low, and eight refractive indices were 4% too high."}, "notes": ["Each transition is smeared by 0.1 eV, which limits how well an onset is placed.", "The remaining notes are on the crystal's structure and ground state.", "Without spin–orbit coupling, the gap in r²SCAN+rVV10 of a compound of Pb, Bi or Po can be far wider than the real one, as it is in PbTe and Bi₂Te₃.", "With spin–orbit coupling a gap in r²SCAN+rVV10 is usually too narrow, so it needn't be nearer the real one than the gap without."], "values": {"refractive_index_at_long_wavelengths": 3.48, "electronic_permittivity": 12.1, "refractive_index_at_589_nm": 4.29, "refractive_index_at_589_nm_by_polarisation": {"along a": 4.23, "along b": 4.57, "along c": 4.07}, "birefringence_at_long_wavelengths": 0.204, "birefringence_at_589_nm": 0.497, "abbe_number": null, "onset_of_direct_absorption_at_1_per_μm_eV": 1.09, "onset_above_band_gap_eV": 0.12, "onset_of_direct_absorption_at_10_per_μm_eV": 1.76, "direct_absorption_at_589_nm_per_μm": 20, "efficiency_of_an_ideal_solar_cell_0.5_μm_thick_by_direct_absorption_percent": 28.6}, "structure": {"cell": {"a": 4.258, "b": 6.04, "c": 21.368}, "sites": [["Ba", "2a", 0, 0, 0], ["Pb", "4i", 0, 0, 0.2023], ["Pb", "4i", 0, 0, 0.3978], ["S", "2d", 0.5, 0, 0.5], ["S", "4j", 0.5, 0, 0.107], ["S", "4j", 0.5, 0, 0.3023]], "relaxed_in": "r²SCAN+rVV10", "starting_structure": "a calculated one from the Alexandria database"}, "ground_state": {"method": "r²SCAN+rVV10", "program": "dft", "energy_above_hull_meV_per_atom": 10, "magnetic_order": "none"}, "notes_on_the_results": {"notes": ["Every transition is moved up by 0.23 eV, which without the coupling would make the least direct gap 1.60 eV, as in HSE06. The coupling narrows r²SCAN's least direct gap by 0.62 eV, to 0.76 eV, which the shift makes 0.99 eV. It narrows r²SCAN's band gap by 0.60 eV, and the same change turns the 1.57 eV in HSE06 into 0.97 eV.", "The polarisations' onsets lie close together: their spread, from where one reaches 1 per μm to where all do, is 0.07 eV.", "Up to 8 eV, the mean ε₂, smoothed by 0.1 eV, has peaks of 20 at 3.3 eV and 3.7 at 7.4 eV.", "Light of 589 nm lies above the direct gap, so the index there is the real part of a complex one, which we haven't tested and which can change fast with the wavelength. The mean index doesn't rise from 656 nm to 486, where it is 4.09 and 4.02, so it has no Abbe number.", "Sunlight (AM1.5G) offers 49.9 mA/cm² above the band gap of 0.97 eV, of which a film 500 nm thick on a mirror, with no reflection at its front, absorbs 45.8. With only the radiative loss of a perfect absorber with that gap, a film's efficiency would be 28.6%.", "Without the coupling, by the same functional and shift, absorption would reach 1 per μm at 1.69 eV, which is 0.12 eV above its band gap of 1.57 eV; the spread between polarisations would be 0.21 eV; at 589 nm the absorption would be 6.4 per μm and the index 3.91; a film's efficiency would be 27.1%."]}, "run_times": {"this_property": ["r²SCAN single point, 2 runs (10 atoms): 8 s (36 k-points) and 8 s (200 k-points) on 4 vCPUs.", "r²SCAN single point with band energies, 4 runs (10 atoms, 36 k-points): from 7 s (bands at 25 k-points) to 9 s (bands at 62 k-points) on 4 vCPUs (AMD EPYC), summing to 30 s.", "HSE06 single point with band energies (10 atoms, 64 k-points, bands at 6 k-points): 30 s on 16 vCPUs (Intel Xeon).", "r²SCAN+SOC single point with band energies (10 atoms, 36 k-points, with a search for the band edges over many further k-points): 16 s on 16 vCPUs (Intel Xeon).", "r²SCAN+SOC single point with independent-particle optics (10 atoms, 144 k-points, 3,888-point k-mesh for the optics, 206 bands): 12 min on 16 vCPUs (Intel Xeon).", "r²SCAN single point with independent-particle optics (10 atoms, 144 k-points, 3,888-point k-mesh for the optics, 103 bands): 71 s on 16 vCPUs (Intel Xeon).", "r²SCAN single point with independent-particle optics (10 atoms, 64 k-points, 103 bands, k·p interpolation between the k-points): 30 s on 4 vCPUs (AMD EPYC).", "Together these used 3.7 vCPU-hours."]}}